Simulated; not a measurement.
{"film": "amorphous La₂Si₂O₇", "gas": "NH₃", "bond": "Si–O", "reaction": "Si–O + NH₃ → Si–NH₂ + H–O", "method": "Plane-wave PAW DFT in VASP 6.6.1, at Γ, in fixed periodic cells with one molecule and no spin. The learned potential PET-MAD, with D3(BJ), proposed paths from each bond's roomiest sides, chose the bonds that DFT repeats, and chose the optimiser's steps. r²SCAN+rVV10 converged every minimum and saddle on its own forces at 400 eV, and relaxed down both sides of each saddle. Vibrations, and the energies that an outcome or a doubt quotes, are also at those settings. The other energies are single points at those structures, at 600 eV and with harder PAW datasets for most non-metals, in r²SCAN+rVV10, r²SCAN, rev-vdW-DF2 and PBE0-D3(BJ), of which the last three may prefer other structures. The top and the products were also tried as a triplet and with opposed spins, in r²SCAN+rVV10.", "cells": "The film is modelled by 6 periodic cells, with no surface, which were chosen from 8 for a low energy, a wide gap and few dangling bonds. First the learned potential PET-MAD-S 1.6 quenched them from the melt at a median of about 70 K/ps, with springs to keep hot anions from pairing. r²SCAN, in an earlier build of our DFT code, then aged each by keeping whichever of over 100 local disturbances lowered it, and r²SCAN+rVV10 relaxed it to zero stress. This record uses 3 of them, with their atoms relaxed again in VASP.", "atoms_in_a_cell": {"La": 20, "O": 70, "Si": 20}, "check_against_measurements": "These reactions missed our check against the literature, which is thin, and covers only H₂O and H₂ at Si–O, Ge–O, Si–Si and Si–N. With zero-point energies, r²SCAN+rVV10's lowest energies of reaction were 0.5 to 1.6 eV under four measured enthalpies, in silica, a sodium silicate and amorphous silicon, with one sign right. That mean error of 1.1 eV, or 530% of their size, misses both our first mark of 35% and the looser 0.3 eV that replaced it. Looking afterwards, we found each measured value between our lowest and typical ones, so these quickly made cells' most strained bonds are probably weaker than those that such measurements see. Only two of three measured orders were right, as H₂ came out harder to free from silicon than from its nitride. Two barriers met their mark of 25% on average, which says little: H₂'s release from silicon was 36% too high, and SiO₂'s typical barrier for H₂O matched a value that a model only extrapolates from the growth of cracks.", "known_errors": "In 14 such reactions of small molecules, all four functionals put the top too low against CCSD(T), by 0.16 to 0.23 eV on average (12 to 18%). So their agreement doesn't bound the error, and a rate may be 10³ to 10⁴ times too high at 25 °C, though tunnelling would raise the true one. Their energies of reaction were 0.03 to 0.05 eV off (4 to 8%). At 26 bonds in films, none of them a sulphide or selenide, our second DFT code agreed in r²SCAN+rVV10 to about 0.01 eV (1 to 2%). So did a 2×2×2 mesh, but for In₂O₃ and silicon's Si–Si, where it was 0.05 to 0.08 eV higher (3 to 13%). The search can miss the molecule's lowest pose near a bond, which leaves a barrier too low. The rest is by the learned potential. In a cell twice as wide, tops moved by 0.05 eV on average (3%) and products by 0.08 eV (13%), mostly down. The choice of random bonds leaves a typical value unsure by about 0.2 eV (11% of a top, and 27% of an energy of reaction), and a lowest value depends on these cells' few most strained bonds. The search is less sure in a film with a metal. In three of six such cases, twice the effort found a top or products 0.3 to 0.4 eV lower (about half the lowest values' mean size). It moved medians by up to 0.4 eV (45% of their mean size) for H₂O, and by up to 1.9 eV (160%) for HBr in Al₂O₃, so a large molecule's typical values in a dense film mean little.", "definitions": "The molecule H–Y splits across one of the film's bonds M–X, to give M–Y and X–H. Here M is Si, X is O, and Y is the molecule's N. In a silicate X may have no second Si, so that the reaction there cuts no bridge between two Si. Energies over the free gas include the strain of making room in a cell of fixed volume, which a surface would spare, and which can outweigh the bonds' own energies in a dense film or for a large molecule. The molecule reacts alone, inside the film. A second molecule, a surface, a charge or a radical can lower the barrier greatly. Other reactions, as where H goes to an atom that isn't bonded to M, weren't searched, and may be easier or end lower. These products too may lie lower once they have moved further apart. The top is the path's highest saddle, and the barrier counts from the lowest minimum found before it, which is usually the intact molecule near the bond or bound to M. Its way through the film to that minimum isn't included, and may be the slower step. The potential also proposed other forms of the molecule and of the products near the path's two ends, and the ways between those and the path weren't followed. The energy of reaction is that of the products' lowest form found. Where the film relaxed lower once the gas was taken away, energies count from that. Rates are for one bond, by harmonic transition-state theory, with no tunnelling or back reaction. Only the molecule, M, X and X's own H vibrate, none more softly than 60 cm⁻¹. A prefactor goes with the barrier as given, and so holds the zero-point term. The rate at 1 bar is the rate once there times the chance that a molecule is there, in equilibrium with an ideal gas, and free energies have each gas at 1 bar. The film needn't last at these temperatures.", "search": "The cells have 240 such bonds. The potential searched 24 at random, and 24 more whose tops or products were their cell's lowest in a quicker look at the rest. At the random ones it found a saddle at 22, the molecule splitting at another bond first at 1 and products that didn't last at 1. Those counts aren't DFT's.", "summary_eV": {"the lowest top over the free gas": {"r²SCAN+rVV10": 0.39, "r²SCAN": 0.74, "rev-vdW-DF2": 0.5, "PBE0-D3(BJ)": 0.48, "note": "With the gas taken from the path's start, the film relaxes to a form 0.28 eV over its first, so energies over the bare film may be too high by as much, and the barrier off by as much."}, "the barrier at the bond with the lowest top": {"r²SCAN+rVV10": 0.93, "r²SCAN": 0.94, "rev-vdW-DF2": 0.89, "PBE0-D3(BJ)": 0.94, "note": "With the gas taken from the path's start, the film relaxes to a form 0.28 eV over its first, so energies over the bare film may be too high by as much, and the barrier off by as much."}, "the lowest energy of reaction": {"r²SCAN+rVV10": -0.31, "r²SCAN": 0.01, "rev-vdW-DF2": -0.13, "PBE0-D3(BJ)": -0.32}, "a typical top over the free gas": {"r²SCAN+rVV10": 2.09, "r²SCAN": 2.42, "rev-vdW-DF2": 2.16, "PBE0-D3(BJ)": 2.17, "note": "It's over 2 bonds. M and X stay bonded at 1 of them. A doubt at one of them: With the gas taken from the path's start, the film relaxes to a form 0.42 eV over its first, so energies over the bare film may be too high by as much, and the barrier off by as much. The path's stretches weren't all joined by saddles' own descents, so it may have a further hump."}, "a typical barrier": {"r²SCAN+rVV10": 1.82, "r²SCAN": 1.84, "rev-vdW-DF2": 1.71, "PBE0-D3(BJ)": 1.88, "note": "It's over 2 bonds. M and X stay bonded at 1 of them. A doubt at one of them: With the gas taken from the path's start, the film relaxes to a form 0.42 eV over its first, so energies over the bare film may be too high by as much, and the barrier off by as much. The path's stretches weren't all joined by saddles' own descents, so it may have a further hump."}, "a typical energy of reaction": {"r²SCAN+rVV10": 0.94, "r²SCAN": 1.29, "rev-vdW-DF2": 1.01, "PBE0-D3(BJ)": 1.07, "note": "It's over 2 bonds. M and X stay bonded at 1 of them. A doubt at one of them: With the gas taken from the path's start, the film relaxes to a form 0.42 eV over its first, so energies over the bare film may be too high by as much, and the barrier off by as much."}}, "methods_agree_on": {"the sign of the lowest energy of reaction": false, "the sign of a typical energy of reaction": true, "the order of the bonds' tops": true, "the order of their energies of reaction": true}, "bonds": [{"cell": 1, "atoms_M_and_X": [92, 66], "chosen_for": "being typical", "outcome": "The path has one saddle. The molecule rests on another atom than M, and the barrier includes its move from there, where it may split more easily. The products' lowest form is 0.35 eV under the path's own end. M and X stay bonded in the products.", "over_the_free_gas_and_the_bare_film_eV": {"before the top": {"r²SCAN+rVV10": 0.07, "r²SCAN": 0.38, "rev-vdW-DF2": 0.27, "PBE0-D3(BJ)": 0.02}, "top": {"r²SCAN+rVV10": 2.21, "r²SCAN": 2.52, "rev-vdW-DF2": 2.29, "PBE0-D3(BJ)": 2.19}, "products": {"r²SCAN+rVV10": 0.8, "r²SCAN": 1.13, "rev-vdW-DF2": 0.86, "PBE0-D3(BJ)": 0.79}}, "barrier_eV": {"r²SCAN+rVV10": 2.14, "r²SCAN": 2.15, "rev-vdW-DF2": 2.02, "PBE0-D3(BJ)": 2.16}, "r²SCAN+rVV10": {"zero-point_energies_to_add_eV": {"before the top": 0.16, "top": -0.01, "products": 0.11}, "top's_imaginary_wavenumber_with_the_rest_of_the_film_held_per_cm": 721, "bare_film": {"M's_neighbours_Å": "O 1.61, O 1.61, O 1.64, O 1.65", "X's_neighbours_Å": "Si 1.61, La 2.29, La 2.68", "angles_at_X_from_M_degrees": [95, 139], "distances_Å": {"M–X": 1.61}, "Bader_charges": {"M": 3.21, "X": -1.54}, "gap_at_Γ_eV": {"r²SCAN+rVV10": 4.9, "PBE0-D3(BJ)": 6.96}}, "before the top": {"distances_Å": {"M–X": 1.61, "M–Y": 3.04, "Y–H": 1.02, "X–H": 2.83}, "Bader_charges": {"M": 3.2, "X": -1.55, "Y": -1.29, "H": 0.41}, "Y's_neighbours_Å": "H 1.02, H 1.02, H 1.02, La 2.54", "other_bonds_changed": {"made": {"La–N(Y)": 1}}, "gap_at_Γ_eV": {"r²SCAN+rVV10": 4.78, "PBE0-D3(BJ)": 6.91}}, "top": {"distances_Å": {"M–X": 1.72, "M–Y": 2.13, "Y–H": 1.44, "X–H": 1.1}, "Bader_charges": {"M": 3.2, "X": -1.47, "Y": -1.44, "H": 0.55}, "other_bonds_changed": {"made": {"La–N(Y)": 1}}, "gap_at_Γ_eV": {"r²SCAN+rVV10": 4.62, "PBE0-D3(BJ)": 6.66}}, "products": {"distances_Å": {"M–X": 1.85, "M–Y": 1.8, "Y–H": 3.36, "X–H": 0.99}, "Bader_charges": {"M": 3.2, "X": -1.44, "Y": -1.56, "H": 0.63}, "Y's_neighbours_Å": "H 1.02, H 1.02, Si 1.80, La 2.54", "other_bonds_changed": {"made": {"La–N(Y)": 1}}, "gap_at_Γ_eV": {"r²SCAN+rVV10": 4.43, "PBE0-D3(BJ)": 6.56}}, "atoms_about_M_at_the_top_Å": "Si(M) 0.00 0.00 0.00; O 0.67 -1.45 -0.10; O -0.17 0.47 1.59; O 1.41 0.95 -0.20; O(X) -0.69 0.60 -1.45; H(H) -1.59 0.28 -0.90; N(Y) -2.06 -0.51 0.21; H -2.73 0.26 0.32; Si -1.09 1.86 1.82; H -2.53 -1.23 -0.34; O -1.46 2.56 0.42; La 1.08 2.68 -1.77; La -2.29 -0.01 -3.26; La -3.44 -1.23 2.45; O -4.07 -0.51 -1.72", "rates": {"25 °C": {"log10_prefactor_per_s": 15.7, "log10_rate_once_there_per_s": -20.5, "log10_rate_at_1_bar_per_s": -32.1, "its_range_over_the_methods": [-37.4, -31.7], "free_energy_of_reaction_eV": 1.37}, "400 °C": {"log10_prefactor_per_s": 14.4, "log10_rate_once_there_per_s": -1.6, "log10_rate_at_1_bar_per_s": -11.6, "its_range_over_the_methods": [-13.9, -11.4], "free_energy_of_reaction_eV": 2.02}, "900 °C": {"log10_prefactor_per_s": 14.0, "log10_rate_once_there_per_s": 4.8, "log10_rate_at_1_bar_per_s": -4.4, "its_range_over_the_methods": [-5.7, -4.3], "free_energy_of_reaction_eV": 2.84}}}}, {"cell": 2, "atoms_M_and_X": [92, 28], "chosen_for": "a low top", "outcome": "The path has 3 saddles. The molecule rests on another atom than M, and the barrier includes its move from there, where it may split more easily. With the rest of the film held, the reacting atoms have no unstable vibration at the top, so their softest stands in for it, and any rate is rougher.", "over_the_free_gas_and_the_bare_film_eV": {"before the top": {"r²SCAN+rVV10": -0.53, "r²SCAN": -0.2, "rev-vdW-DF2": -0.39, "PBE0-D3(BJ)": -0.46}, "top": {"r²SCAN+rVV10": 0.39, "r²SCAN": 0.74, "rev-vdW-DF2": 0.5, "PBE0-D3(BJ)": 0.48}, "products": {"r²SCAN+rVV10": -0.29, "r²SCAN": 0.04, "rev-vdW-DF2": -0.17, "PBE0-D3(BJ)": -0.3}}, "barrier_eV": {"r²SCAN+rVV10": 0.93, "r²SCAN": 0.94, "rev-vdW-DF2": 0.89, "PBE0-D3(BJ)": 0.94}, "r²SCAN+rVV10": {"zero-point_energies_to_add_eV": {"before the top": 0.1, "top": 0.04, "products": 0.1}, "each_step's_start,_saddle_and_end_over_the_path's_start,_at_the_search's_settings,_eV": [[0.0, 0.91, 0.67], [0.67, 0.92, 0.83], [0.83, 0.86, 0.25]], "bare_film": {"M's_neighbours_Å": "O 1.60, O 1.63, O 1.63, O 1.67", "X's_neighbours_Å": "Si 1.63, La 2.41, La 2.44", "angles_at_X_from_M_degrees": [100, 130], "distances_Å": {"M–X": 1.63}, "Bader_charges": {"M": 3.22, "X": -1.53}, "gap_at_Γ_eV": {"r²SCAN+rVV10": 4.51, "PBE0-D3(BJ)": 6.59}}, "before the top": {"distances_Å": {"M–X": 1.65, "M–Y": 3.39, "Y–H": 1.02, "X–H": 2.21}, "Bader_charges": {"M": 3.21, "X": -1.54, "Y": -1.36, "H": 0.44}, "Y's_neighbours_Å": "H 1.02, H 1.02, H 1.03, La 2.96, La 3.07, La 3.12", "other_bonds_changed": {"made": {"La–O": 3, "La–N(Y)": 1, "O–Si(M)": 1}, "parted": {"La–O": 5}}, "gap_at_Γ_eV": {"r²SCAN+rVV10": 4.68, "PBE0-D3(BJ)": 6.79}}, "top": {"distances_Å": {"M–X": 1.82, "M–Y": 2.28, "Y–H": 2.52, "X–H": 0.97}, "Bader_charges": {"M": 3.22, "X": -1.42, "Y": -1.39, "H": 0.63}, "other_bonds_changed": {"made": {"La–N(Y)": 2, "La–O": 4, "O–Si(M)": 1}, "parted": {"La–O": 5}}, "gap_at_Γ_eV": {"r²SCAN+rVV10": 4.34, "PBE0-D3(BJ)": 6.36}}, "products": {"distances_Å": {"M–X": 3.29, "M–Y": 1.74, "Y–H": 3.18, "X–H": 0.98}, "Bader_charges": {"M": 3.18, "X": -1.34, "Y": -1.6, "H": 0.63}, "Y's_neighbours_Å": "H 1.02, H 1.03, Si 1.74, La 2.53", "other_bonds_changed": {"made": {"La–N(Y)": 1, "La–O": 2}, "parted": {"La–O": 2}}, "gap_at_Γ_eV": {"r²SCAN+rVV10": 4.71, "PBE0-D3(BJ)": 6.8}}, "atoms_about_M_at_the_top_Å": "Si(M) 0.00 0.00 0.00; O 0.04 1.57 0.62; O -0.40 -0.91 1.38; O 1.77 -0.21 0.22; O -1.74 0.21 -0.44; O(X) 0.00 -1.41 -1.15; N(Y) 0.52 0.97 -2.00; H(H) 0.81 -1.52 -1.69; H 0.53 0.18 -2.65; La -1.50 2.45 -1.39; H 0.71 1.79 -2.59; La -0.35 -3.32 0.46; La 2.60 2.04 -0.77; O -2.48 -2.32 0.24; O 0.63 3.56 -1.16; O -2.08 0.88 -3.37; O 1.83 -1.81 -3.92", "rates": {"25 °C": {"log10_prefactor_per_s": 13.2, "log10_rate_once_there_per_s": -2.4, "log10_rate_at_1_bar_per_s": -2.7, "its_range_over_the_methods": [-8.3, -2.7], "free_energy_of_reaction_eV": 0.27}, "400 °C": {"log10_prefactor_per_s": 12.8, "log10_rate_once_there_per_s": 5.9, "log10_rate_at_1_bar_per_s": 1.6, "its_range_over_the_methods": [-1.0, 1.6], "free_energy_of_reaction_eV": 0.9}, "900 °C": {"log10_prefactor_per_s": 12.8, "log10_rate_once_there_per_s": 8.8, "log10_rate_at_1_bar_per_s": 3.2, "its_range_over_the_methods": [1.7, 3.2], "free_energy_of_reaction_eV": 1.69}}}, "doubts": ["Some of these results are doubtful; see the notes after them."], "notes_on_the_results": {"doubts": ["With the gas taken from the path's start, the film relaxes to a form 0.28 eV over its first, so energies over the bare film may be too high by as much, and the barrier off by as much."]}}, {"cell": 2, "atoms_M_and_X": [107, 36], "chosen_for": "being typical", "no_result": "r²SCAN+rVV10 gave no result here. The search hadn't ended after 51 DFT calculations."}, {"cell": 2, "atoms_M_and_X": [107, 57], "chosen_for": "being typical", "no_result": "r²SCAN+rVV10 gave no result here. The products fell back."}, {"cell": 3, "atoms_M_and_X": [93, 29], "chosen_for": "being typical", "outcome": "The path has 2 saddles. The barrier counts from another minimum of the molecule's, which lies 0.45 eV under the path's start. The molecule rests on another atom than M, and the barrier includes its move from there, where it may split more easily. With the rest of the film held, the reacting atoms have no unstable vibration at the top, so their softest stands in for it, and any rate is rougher.", "over_the_free_gas_and_the_bare_film_eV": {"before the top": {"r²SCAN+rVV10": 0.46, "r²SCAN": 0.79, "rev-vdW-DF2": 0.64, "PBE0-D3(BJ)": 0.57}, "top": {"r²SCAN+rVV10": 1.96, "r²SCAN": 2.32, "rev-vdW-DF2": 2.04, "PBE0-D3(BJ)": 2.16}, "products": {"r²SCAN+rVV10": 1.07, "r²SCAN": 1.45, "rev-vdW-DF2": 1.16, "PBE0-D3(BJ)": 1.35}}, "barrier_eV": {"r²SCAN+rVV10": 1.5, "r²SCAN": 1.53, "rev-vdW-DF2": 1.4, "PBE0-D3(BJ)": 1.59}, "r²SCAN+rVV10": {"zero-point_energies_to_add_eV": {"before the top": 0.19, "top": 0.1, "products": 0.09}, "each_step's_start,_saddle_and_end_over_the_path's_start,_at_the_search's_settings,_eV": [[0.0, 0.99, 0.88], [-0.07, 1.12, 0.2]], "bare_film": {"M's_neighbours_Å": "O 1.59, O 1.60, O 1.63, O 1.71", "X's_neighbours_Å": "Si 1.63, Si 1.71, La 2.57", "angles_at_X_from_M_degrees": [88, 127], "distances_Å": {"M–X": 1.71}, "Bader_charges": {"M": 3.19, "X": -1.65}, "gap_at_Γ_eV": {"r²SCAN+rVV10": 4.59, "PBE0-D3(BJ)": 6.68}}, "before the top": {"distances_Å": {"M–X": 1.7, "M–Y": 3.43, "Y–H": 1.02, "X–H": 2.28}, "Bader_charges": {"M": 3.19, "X": -1.65, "Y": -1.34, "H": 0.46}, "Y's_neighbours_Å": "H 1.02, H 1.02, H 1.03, La 2.64, La 2.75, La 2.99", "other_bonds_changed": {"made": {"La–N(Y)": 3}}, "gap_at_Γ_eV": {"r²SCAN+rVV10": 4.68, "PBE0-D3(BJ)": 6.8}}, "top": {"distances_Å": {"M–X": 3.35, "M–Y": 1.77, "Y–H": 2.62, "X–H": 0.97}, "Bader_charges": {"M": 3.16, "X": -1.42, "Y": -1.63, "H": 0.6}, "other_bonds_changed": {"made": {"La–O": 10, "La–N(Y)": 1}, "parted": {"La–O": 6}}, "gap_at_Γ_eV": {"r²SCAN+rVV10": 4.64, "PBE0-D3(BJ)": 6.68}}, "products": {"distances_Å": {"M–X": 2.99, "M–Y": 1.79, "Y–H": 3.56, "X–H": 1.05}, "Bader_charges": {"M": 3.16, "X": -1.51, "Y": -1.62, "H": 0.65}, "Y's_neighbours_Å": "H 1.02, H 1.02, Si 1.79, La 2.57", "other_bonds_changed": {"made": {"La–O": 9, "La–N(Y)": 1}, "parted": {"La–O": 5}}, "gap_at_Γ_eV": {"r²SCAN+rVV10": 4.64, "PBE0-D3(BJ)": 6.75}}, "atoms_about_M_at_the_top_Å": "Si(M) 0.00 0.00 0.00; O -0.71 -1.07 0.98; O 1.12 -0.79 -0.86; O -1.12 0.90 -0.75; N(Y) 0.86 1.25 0.92; H 1.10 0.93 1.85; H 0.30 2.10 1.04; La -2.77 0.35 0.98; La 2.59 1.23 -1.13; O(X) 3.19 0.00 1.02; O 1.44 -1.49 2.76; H(H) 3.43 0.90 1.30; Si 2.91 -0.79 2.45; O -0.27 3.83 1.28; O -0.48 2.19 3.40; O 3.19 3.42 -0.24; O 3.17 0.34 3.53; O 3.95 -2.03 2.38; O 4.91 1.33 -0.65", "rates": {"25 °C": {"log10_prefactor_per_s": 14.3, "log10_rate_once_there_per_s": -11.1, "log10_rate_at_1_bar_per_s": -29.9, "its_range_over_the_methods": [-36.0, -29.9], "free_energy_of_reaction_eV": 1.63}, "400 °C": {"log10_prefactor_per_s": 13.8, "log10_rate_once_there_per_s": 2.6, "log10_rate_at_1_bar_per_s": -10.7, "its_range_over_the_methods": [-13.5, -10.7], "free_energy_of_reaction_eV": 2.29}, "900 °C": {"log10_prefactor_per_s": 13.8, "log10_rate_once_there_per_s": 7.3, "log10_rate_at_1_bar_per_s": -4.0, "its_range_over_the_methods": [-5.6, -4.0], "free_energy_of_reaction_eV": 3.13}}}, "doubts": ["Some of these results are doubtful; see the notes after them."], "notes_on_the_results": {"doubts": ["With the gas taken from the path's start, the film relaxes to a form 0.42 eV over its first, so energies over the bare film may be too high by as much, and the barrier off by as much.", "The path's stretches weren't all joined by saddles' own descents, so it may have a further hump."]}}, {"cell": 3, "atoms_M_and_X": [95, 86], "chosen_for": "low products", "outcome": "The path has one saddle. The molecule rests on another atom than M, and the barrier includes its move from there, where it may split more easily. With the rest of the film held, the reacting atoms have no unstable vibration at the top, so their softest stands in for it, and any rate is rougher.", "over_the_free_gas_and_the_bare_film_eV": {"before the top": {"r²SCAN+rVV10": -1.15, "r²SCAN": -0.85, "rev-vdW-DF2": -0.99, "PBE0-D3(BJ)": -1.15}, "top": {"r²SCAN+rVV10": 1.65, "r²SCAN": 1.98, "rev-vdW-DF2": 1.65, "PBE0-D3(BJ)": 1.73}, "products": {"r²SCAN+rVV10": -0.31, "r²SCAN": 0.01, "rev-vdW-DF2": -0.13, "PBE0-D3(BJ)": -0.32}}, "barrier_eV": {"r²SCAN+rVV10": 2.8, "r²SCAN": 2.83, "rev-vdW-DF2": 2.65, "PBE0-D3(BJ)": 2.88}, "r²SCAN+rVV10": {"zero-point_energies_to_add_eV": {"before the top": 0.11, "top": 0.12, "products": 0.12}, "bare_film": {"M's_neighbours_Å": "O 1.63, O 1.63, O 1.64, O 1.67", "X's_neighbours_Å": "Si 1.64, La 2.36, La 2.85", "angles_at_X_from_M_degrees": [86, 165], "distances_Å": {"M–X": 1.64}, "Bader_charges": {"M": 3.21, "X": -1.55}, "gap_at_Γ_eV": {"r²SCAN+rVV10": 4.59, "PBE0-D3(BJ)": 6.68}}, "before the top": {"distances_Å": {"M–X": 1.63, "M–Y": 5.2, "Y–H": 1.02, "X–H": 4.39}, "Bader_charges": {"M": 3.21, "X": -1.56, "Y": -1.3, "H": 0.42}, "Y's_neighbours_Å": "H 1.02, H 1.03, H 1.03, La 2.66", "other_bonds_changed": {"made": {"La–N(Y)": 1}}, "gap_at_Γ_eV": {"r²SCAN+rVV10": 4.73, "PBE0-D3(BJ)": 6.82}}, "top": {"distances_Å": {"M–X": 2.61, "M–Y": 1.89, "Y–H": 1.03, "X–H": 2.11}, "Bader_charges": {"M": 3.16, "X": -1.29, "Y": -1.49, "H": 0.47}, "other_bonds_changed": {"made": {"La–O": 1, "La–N(Y)": 1}}, "gap_at_Γ_eV": {"r²SCAN+rVV10": 4.43, "PBE0-D3(BJ)": 6.45}}, "products": {"distances_Å": {"M–X": 3.76, "M–Y": 1.76, "Y–H": 3.57, "X–H": 0.98}, "Bader_charges": {"M": 3.19, "X": -1.36, "Y": -1.65, "H": 0.64}, "Y's_neighbours_Å": "H 1.02, H 1.03, Si 1.76, La 2.78, La 2.93", "other_bonds_changed": {"made": {"La–O": 5, "La–N(Y)": 2, "La–O(X)": 1}, "parted": {"La–O": 3}}, "gap_at_Γ_eV": {"r²SCAN+rVV10": 4.68, "PBE0-D3(BJ)": 6.72}}, "atoms_about_M_at_the_top_Å": "Si(M) 0.00 0.00 0.00; O 0.22 1.59 0.08; O -1.34 -0.65 0.62; O -0.01 -0.76 -1.47; N(Y) 1.84 -0.38 0.26; H(H) 2.15 0.30 0.97; H 2.33 -0.09 -0.61; O(X) 0.74 -0.03 2.50; H 2.23 -1.31 0.60; La 0.49 2.18 2.55; La 1.99 -2.40 -1.76; La 1.91 -1.66 3.25; O 2.78 -2.76 1.38; O 4.09 -1.47 -0.92; O 3.45 2.31 1.71; O 2.35 1.80 4.05", "rates": {"25 °C": {"log10_prefactor_per_s": 12.1, "log10_rate_once_there_per_s": -35.2, "log10_rate_at_1_bar_per_s": -35.2, "its_range_over_the_methods": [-36.6, -32.7], "free_energy_of_reaction_eV": 0.28}, "400 °C": {"log10_prefactor_per_s": 12.0, "log10_rate_once_there_per_s": -9.0, "log10_rate_at_1_bar_per_s": -9.3, "its_range_over_the_methods": [-11.5, -9.1], "free_energy_of_reaction_eV": 0.92}, "900 °C": {"log10_prefactor_per_s": 11.9, "log10_rate_once_there_per_s": -0.1, "log10_rate_at_1_bar_per_s": -3.4, "its_range_over_the_methods": [-4.8, -3.4], "free_energy_of_reaction_eV": 1.74}}}}, {"cell": 3, "atoms_M_and_X": [107, 45], "chosen_for": "a low top", "outcome": "The path has 3 saddles. The molecule rests on another atom than M, and the barrier includes its move from there, where it may split more easily.", "over_the_free_gas_and_the_bare_film_eV": {"before the top": {"r²SCAN+rVV10": -1.14, "r²SCAN": -0.84, "rev-vdW-DF2": -0.99, "PBE0-D3(BJ)": -1.13}, "top": {"r²SCAN+rVV10": 0.4, "r²SCAN": 0.72, "rev-vdW-DF2": 0.53, "PBE0-D3(BJ)": 0.47}, "products": {"r²SCAN+rVV10": -0.15, "r²SCAN": 0.19, "rev-vdW-DF2": -0.03, "PBE0-D3(BJ)": -0.02}}, "barrier_eV": {"r²SCAN+rVV10": 1.54, "r²SCAN": 1.56, "rev-vdW-DF2": 1.52, "PBE0-D3(BJ)": 1.6}, "r²SCAN+rVV10": {"zero-point_energies_to_add_eV": {"before the top": 0.11, "top": 0.05, "products": 0.1}, "top's_imaginary_wavenumber_with_the_rest_of_the_film_held_per_cm": 116, "each_step's_start,_saddle_and_end_over_the_path's_start,_at_the_search's_settings,_eV": [[0.0, 1.45, 1.17], [1.17, 1.55, 1.38], [1.35, 1.42, 1.01]], "bare_film": {"M's_neighbours_Å": "O 1.62, O 1.63, O 1.65, O 1.70", "X's_neighbours_Å": "Si 1.62, La 2.41, La 2.89", "angles_at_X_from_M_degrees": [85, 125], "distances_Å": {"M–X": 1.62}, "Bader_charges": {"M": 3.2, "X": -1.56}, "gap_at_Γ_eV": {"r²SCAN+rVV10": 4.59, "PBE0-D3(BJ)": 6.68}}, "before the top": {"distances_Å": {"M–X": 1.62, "M–Y": 3.32, "Y–H": 1.03, "X–H": 3.15}, "Bader_charges": {"M": 3.2, "X": -1.56, "Y": -1.31, "H": 0.46}, "Y's_neighbours_Å": "H 1.02, H 1.03, H 1.03, La 2.66", "other_bonds_changed": {"made": {"La–N(Y)": 1}}, "gap_at_Γ_eV": {"r²SCAN+rVV10": 4.72, "PBE0-D3(BJ)": 6.8}}, "top": {"distances_Å": {"M–X": 1.71, "M–Y": 2.38, "Y–H": 2.17, "X–H": 0.98}, "Bader_charges": {"M": 3.18, "X": -1.45, "Y": -1.41, "H": 0.64}, "other_bonds_changed": {"made": {"La–O": 2, "La–N(Y)": 1}, "parted": {"La–O": 2}}, "gap_at_Γ_eV": {"r²SCAN+rVV10": 4.1, "PBE0-D3(BJ)": 6.07}}, "products": {"distances_Å": {"M–X": 3.12, "M–Y": 1.72, "Y–H": 3.15, "X–H": 0.97}, "Bader_charges": {"M": 3.19, "X": -1.3, "Y": -1.68, "H": 0.58}, "Y's_neighbours_Å": "H 1.02, H 1.02, Si 1.72, La 2.69", "other_bonds_changed": {"made": {"La–O": 2, "La–N(Y)": 1, "La–O(X)": 1}, "parted": {"La–O": 2}}, "gap_at_Γ_eV": {"r²SCAN+rVV10": 4.56, "PBE0-D3(BJ)": 6.6}}, "atoms_about_M_at_the_top_Å": "Si(M) 0.00 0.00 0.00; O 1.38 0.17 0.84; O -1.38 -0.73 0.53; O(X) -0.07 0.00 -1.71; O -0.55 1.65 0.08; H(H) -0.01 -0.91 -2.03; N(Y) 0.66 -2.24 -0.45; H 1.31 -2.14 -1.24; H 1.19 -2.89 0.15; O -0.53 -2.74 2.26; La -1.57 -3.55 -0.22; La 1.82 0.83 -3.46; O 1.85 -1.49 -3.36", "rates": {"25 °C": {"log10_prefactor_per_s": 13.6, "log10_rate_once_there_per_s": -12.5, "log10_rate_at_1_bar_per_s": -12.5, "its_range_over_the_methods": [-13.5, -12.1], "free_energy_of_reaction_eV": 0.4}, "400 °C": {"log10_prefactor_per_s": 13.1, "log10_rate_once_there_per_s": 1.6, "log10_rate_at_1_bar_per_s": 1.2, "its_range_over_the_methods": [-0.9, 1.2], "free_energy_of_reaction_eV": 1.03}, "900 °C": {"log10_prefactor_per_s": 13.0, "log10_rate_once_there_per_s": 6.4, "log10_rate_at_1_bar_per_s": 3.2, "its_range_over_the_methods": [1.8, 3.2], "free_energy_of_reaction_eV": 1.8}}}, "doubts": ["Some of these results are doubtful; see the notes after them."], "notes_on_the_results": {"doubts": ["The path's stretches weren't all joined by saddles' own descents, so it may have a further hump."]}}], "run_times": ["r²SCAN+rVV10 relaxation of the film alone, in VASP, 3 runs (110 atoms): 386 to 2,572 s each on 16 vCPUs (AMD EPYC, Intel Xeon).", "a search for the reaction's paths with the learned potential PET-MAD and D3(BJ), 3 runs (114 atoms): 7,151 to 9,778 s each on 8 vCPUs (AMD EPYC).", "r²SCAN+rVV10 search for the saddle and its two sides, in VASP, with the learned potential PET-MAD choosing the steps, 7 runs (114 atoms): 8,292 to 29,482 s each on 16 vCPUs (AMD EPYC, Intel Xeon).", "r²SCAN+rVV10 relaxation of the products, in VASP, with the learned potential PET-MAD choosing the steps, 7 runs (114 atoms): 522 to 1,567 s each on 16 vCPUs (AMD EPYC, Intel Xeon).", "single points in r²SCAN+rVV10, then rev-vdW-DF2, then r²SCAN, then PBE0-D3(BJ), in VASP, 19 runs (4 to 114 atoms): 165 to 8,597 s each on 16 vCPUs (AMD EPYC, Intel Xeon).", "r²SCAN+rVV10 vibrations of the reacting atoms, by finite differences, in VASP, 20 runs (110 to 114 atoms): 1,187 to 8,057 s each on 16 vCPUs (AMD EPYC, Intel Xeon).", "r²SCAN+rVV10 single points with no spin, opposed spins and as a triplet, in VASP, 10 runs (114 atoms): 1,414 to 4,192 s each on 16 vCPUs (AMD EPYC, Intel Xeon).", "r²SCAN+rVV10 relaxation of the film once the gas is taken out, in VASP, with the learned potential PET-MAD choosing the steps, 5 runs (110 atoms): 572 to 8,023 s each on 16 vCPUs (AMD EPYC).", "r²SCAN+rVV10 relaxation and vibrations of the free gas, in VASP (4 atoms): 650 s on 16 vCPUs (Intel Xeon)."]}